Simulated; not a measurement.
{"formula": "YScPt2", "space_group": "Amm2", "property": "orbital make-up of the electronic states", "method": {"name": "r²SCAN, with Löwdin's projections of the states", "program": "our DFT code", "known_error": "In our tests on 61 crystals, our DFT code and VASP agreed within 0.05 eV on a centre and 1 point on a share nine times in ten, but another choice of orbitals often changes a share by 10 to 60% of itself, and typically moves a centre by 0.1 eV, or by 0.3 for an early metal's d and 0.7 for a metal's p."}, "notes": ["Our DFT code projects the states on free atoms' orbitals, made orthogonal by Löwdin's method, and our own script averages over energy, so counts and shares are approximate.", "A shell's centre is the mean energy of the middle 80% of its filled states, over all its element's atoms, and its marks are the means around their 10% and 90% points. Its count includes its share of the bonds, so a formally empty shell has one too.", "Energies are from the Fermi level, and states are counted down to −12 eV, or −17 for Y 4d and Sc 3d. A shell may have gaps between its marks, so its centre is a mean and needn't be a level. Weight in a distant band can pull a mark far out, and the centre too.", "Densities of states are of both spins, and are converged to about 5%, except beside narrow peaks and in dips. Those at the Fermi level are averaged over about 0.1 eV, so beside a steep edge they take in its tail.", "The rest of the states lies in shells that aren't named, such as most elements' outer s, or in no orbital, as between the atoms. Most metals' empty p shells aren't projected on, so their neighbours' counts and shares take in part of that weight.", "The d shells of Y and Sc are wide enough to take in part of the neighbours' states, so their weight in the filled states and at the Fermi level can be too high.", "These states are calculated without spin–orbit coupling, which would split Pt 5d."], "structure": {"cell": {"a": 4.416, "b": 3.615, "c": 10.232}, "sites": [["Y", "2a", 0, 0, 0], ["Sc", "2b", 0.5, 0, 0.2775], ["Pt", "2a", 0, 0, 0.7291], ["Pt", "2b", 0.5, 0, 0.5546]], "relaxed_in": "r²SCAN", "starting_structure": "a calculated one from the Alexandria database"}, "values": {"filled_shells": {"Y 4d": {"electrons_per_atom": 2.1, "centre_eV": -2.92, "lower_mark_eV": -5.1, "upper_mark_eV": -0.3}, "Sc 3d": {"electrons_per_atom": 1.7, "centre_eV": -2.38, "lower_mark_eV": -4.8, "upper_mark_eV": -0.2}, "Pt 5d": {"electrons_per_atom": 9.0, "centre_eV": -3.48, "lower_mark_eV": -4.8, "upper_mark_eV": -2.2}}, "states_at_the_fermi_level_per_eV_per_atom": 0.69, "mean_states_per_eV_per_atom_in_ranges_from_the_fermi_level": {"−1.5 to 0 eV": 0.33, "−0.3 to 0 eV": 0.72, "0 to 0.3 eV": 0.65, "0 to 1.5 eV": 0.7}, "shares_at_the_fermi_level_percent": {"Sc 3d": 35, "Y 4d": 27, "Pt 5d": 9, "the rest": 29}, "states_at_the_fermi_level_per_eV_per_atom_of_its_element": {"Y 4d": 0.74, "Sc 3d": 0.98, "Pt 5d": 0.13}}, "ground_state": {"method": "r²SCAN", "program": "our DFT code", "energy_above_hull_meV_per_atom": 61, "magnetic_order": "none"}, "notes_on_the_results": {"notes": ["Within 1.5 eV of the Fermi level the density of states, per eV and atom and averaged over about 0.1 eV, is highest (0.85) at +1.30 eV. Within 1.5 eV of the Fermi level it is lowest (0.045) at −1.45 eV.", "The remaining notes are on the crystal's structure and ground state.", "The crystal lies 61 meV per atom above another structure of this formula, one from our own calculations in space group Cmcm."]}, "run_times": {"this_property": ["Our DFT code, r²SCAN single point with density of states (4 atoms, 800 k-points, 5,415-point k-mesh for the density of states): 53 s on 16 vCPUs (Intel Xeon)."]}}